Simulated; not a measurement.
{"formula": "Sn2VF6", "space_group": "C2/c", "property": "Mössbauer parameters", "of": {"nucleus": "119Sn"}, "method": {"name": "r²SCAN", "program": "dft", "known_error": "In our tests its isomer shifts missed 27 measured ones by 0.12 mm/s on average, and its splittings were typically a quarter off, and too large for tin(II)."}, "notes": ["Those differ slightly, which adds to the error of any difference between the runs, and can by itself fail a check.", "The parameters are for atoms at rest. Velocities are for the γ ray of 23.87 keV. They are calculated without the U, on the structure and in the magnetic order that r²SCAN+U gave. The splitting has the sign of eQVzz, for the excited level's tabulated quadrupole moment Q of −132 mb (Stone, IAEA, INDC(NDS)-0833, 2021).", "The hyperfine field rests on the calculated magnetic order, leaves out its orbital and dipolar parts, and isn't given as a value. At Sb in Pd₂MnSb it was 15% too large (Phys. Rev. C 13, OSTI 7362589).", "The isomer shift is against CaSnO₃ or SnO₂, from the density at the nucleus by a straight line that is fitted to the measured shifts of 27 sites. How well it ranks similar crystals hasn't been tested.", "Spin–orbit coupling is left out, which can move the gradients at and beside Sn. In our tests it moved some heavy elements' by next to nothing, and Bi's in Bi₂Se₃ by over half.", "The gradients are those of the magnetic state, whose order, uneven filling of the orbitals or slight distortion can give a site a gradient or an asymmetry that the structure's symmetry forbids.", "The remaining notes are on the crystal's structure and ground state.", "In our tests on five chlorides and bromides, the gap in r²SCAN with a U was up to 1.5 eV too narrow. We have tested no fluoride, whose gap may be several eV too narrow.", "r²SCAN+U can choose the wrong magnetic order, or give one to a crystal that really has none."], "caution": "The crystal's structure or ground state is in some doubt; see the notes after the results.", "structure": {"cell": {"a": 9.274, "b": 11.608, "c": 5.293, "beta": 102.8}, "sites": [["Sn", "8f", 0.1512, 0.1218, 0.0961], ["V", "4e", 0, 0.4238, 0.25], ["F", "8f", 0.1083, 0.1507, 0.4618], ["F", "8f", 0.1252, 0.4436, 0.6267], ["F", "8f", 0.1365, 0.3044, 0.097]], "relaxed_in": "r²SCAN+U (U = 1 eV on V)", "starting_structure": "a calculated one from the Alexandria database"}, "values": {"sites": {"Sn": {"isomer_shift_mm_per_s": 3.65, "quadrupole_splitting_mm_per_s": 1.83, "Vzz_1e21_V_per_m2": -21.8, "asymmetry": 0.28, "Vzz_axis": "at 31° to its shortest bond (to F)", "contact_hyperfine_field_T": null}}}, "ground_state": {"method": "r²SCAN+U", "program": "dft", "energy_above_hull_meV_per_atom": 88, "magnetic_order": "antiferromagnetic"}, "notes_on_the_results": {"notes": ["At Sn the calculation gives a contact hyperfine field of zero.", "By Löwdin's projections, Sn's valence shell holds 1.77 s and 1.12 p electrons, of which the p orbital along the axis of Vzz holds 0.48 electrons, and the two across it 0.32 each on average. These counts move charge from anions to cations, so they compare only between sites with like neighbours, and to about 0.03 electron. In our tests an imbalance of under 0.2 electron followed the gradient poorly. In a few test crystals an s electron was worth about +3.6 mm/s of shift, and a p electron −0.4.", "The remaining notes are on the crystal's structure and ground state.", "The crystal's relaxation moved far from the starting structure."]}, "run_times": {"this_property": ["r²SCAN single point (18 atoms, 36 k-points, spin-polarised): 23 s on 4 vCPUs (AMD EPYC).", "r²SCAN single point (18 atoms, 144 k-points, spin-polarised): 23 s on 16 vCPUs (AMD EPYC).", "r²SCAN single point with electric field gradients (18 atoms, 144 k-points, spin-polarised): 52 s on 16 vCPUs (AMD EPYC).", "r²SCAN single point (18 atoms, 144 k-points, spin-polarised): 45 s on 16 vCPUs (AMD EPYC).", "Together these used 34 vCPU-minutes."]}}